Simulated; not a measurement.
{"formula": "Sr2Zn2Ga3", "space_group": "C2/m", "property": "orbital make-up of the electronic states", "method": {"name": "r²SCAN, with Löwdin's projections of the states", "program": "our DFT code", "known_error": "In our tests on 61 crystals, our DFT code and VASP agreed within 0.05 eV on a centre and 1 point on a share nine times in ten, but another choice of orbitals often changes a share by 10 to 60% of itself, and typically moves a centre by 0.1 eV, or by 0.3 for an early metal's d and 0.7 for a metal's p."}, "notes": ["Our DFT code projects the states on free atoms' orbitals, made orthogonal by Löwdin's method, and our own script averages over energy, so counts and shares are approximate.", "A shell's centre is the mean energy of the middle 80% of its filled states, over all its element's atoms, and its marks are the means around their 10% and 90% points. Its count includes its share of the bonds, so a formally empty shell has one too.", "In our tests against measurement (in arXiv:1505.05245 and arXiv:2007.11150), r²SCAN put the d states of Zn and Cd 1.6 to 3.2 eV too high.", "Energies are from the Fermi level, and states are counted down to −17 eV. A shell may have gaps between its marks, so its centre is a mean and needn't be a level. Weight in a distant band can pull a mark far out, and the centre too.", "Densities of states are of both spins, and are converged to about 5%, except beside narrow peaks and in dips. Those at the Fermi level are averaged over about 0.1 eV, so beside a steep edge they take in its tail.", "The rest of the states lies in shells that aren't named, such as most elements' outer s, or in no orbital, as between the atoms. Most metals' empty p shells aren't projected on, so their neighbours' counts and shares take in part of that weight.", "The empty d shell of Sr is projected on for the shares, and not for the counts.", "The d shell of Sr is wide enough to take in part of the neighbours' states, so its weight at the Fermi level can be too high."], "values": {"filled_shells": {"Zn 3d": {"electrons_per_atom": 10.0, "centre_eV": -7.56, "lower_mark_eV": -7.8, "upper_mark_eV": -7.3}, "Ga 4s": {"electrons_per_atom": 1.4, "centre_eV": -6.4, "lower_mark_eV": -9.3, "upper_mark_eV": -2.1}, "Ga 4p": {"electrons_per_atom": 2.9, "centre_eV": -2.65, "lower_mark_eV": -6.9, "upper_mark_eV": -0.5}}, "states_at_the_fermi_level_per_eV_per_atom": 0.48, "mean_states_per_eV_per_atom_in_ranges_from_the_fermi_level": {"−1.5 to 0 eV": 0.46, "−0.3 to 0 eV": 0.41, "0 to 0.3 eV": 0.59, "0 to 1.5 eV": 0.43}, "shares_at_the_fermi_level_percent": {"Sr 4d": 40, "Ga 4p": 38, "Ga 4s": 3, "Zn 3d": 1, "the rest": 19}, "states_at_the_fermi_level_per_eV_per_atom_of_its_element": {"Sr 4d": 0.67, "Zn 3d": 0.01, "Ga 4s": 0.029, "Ga 4p": 0.42}}, "structure": {"cell": {"a": 11.922, "b": 4.265, "c": 6.793, "beta": 99.57}, "sites": [["Sr", "4i", 0.3296, 0, 0.2766], ["Zn", "4i", 0.4017, 0, 0.8113], ["Ga", "2a", 0, 0, 0], ["Ga", "4i", 0.0691, 0, 0.3769]], "relaxed_in": "r²SCAN", "starting_structure": "a calculated one from the Alexandria database"}, "ground_state": {"method": "r²SCAN", "program": "our DFT code", "energy_above_hull_meV_per_atom": 118, "magnetic_order": "none"}, "notes_on_the_results": {"notes": ["Within 1.5 eV of the Fermi level the density of states, per eV and atom and averaged over about 0.1 eV, is highest (0.61) at +0.20 eV. Within 1.5 eV of the Fermi level it is lowest (0.32) at the upper end of that range."]}, "run_times": {"this_property": ["Our DFT code, r²SCAN single point with density of states, 2 runs (7 atoms, 486 k-points, 2,560-point k-mesh for the density of states): 40 to 53 s each on 16 vCPUs (Intel Xeon).", "Of these, the runs added for the analysis of the shells (methods run: r²SCAN) used 14 vCPU-minutes.", "Of these, the runs added for the analysis of the Fermi level (methods run: r²SCAN) used 11 vCPU-minutes.", "A calculation may also rest on runs that weren't added for it."]}}